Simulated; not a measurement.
{"formula": "SrSb2F12", "space_group": "P-1", "property": "point defect", "of": {"defect": "interstitial F"}, "method": {"name": "HSE06 supercell at one k-point, with the atoms held where r²SCAN+rVV10 left them after a search in PBEsol, and corrected for its size", "program": "VASP 6.6.1, with our DFT code for the band gap and the permittivities, and pydefect 0.10.1 for the correction", "known_error": "This sort of defect wasn't checked systematically, but donors' levels deeper than 0.1 eV were 0.3 eV from measured ones on average, and anion vacancies' 0.5 eV; it binds localised holes less deeply than our study in r²SCAN, by up to 2 eV in the widest gaps."}, "notes": ["Charges from +1 to −1 were calculated, in a supercell of 60 atoms whose images lie 9.6 Å apart. There, at one mean-value k-point, away from Γ, VASP relaxed nine defect structures with PBEsol, and then, with r²SCAN+rVV10, the best at each charge that the defect held. A relaxation stops, often at its first step in the second functional, once it is predicted to gain under 4 meV more in the first or 8 meV in the second, and that gain is counted. One that runs out of steps may have up to 50 meV left. The size correction (after Kumagai and Oba) uses a static permittivity of 5.1 to 7.5 by axis.", "VASP then ran HSE06 on three of the defect's structures and on the perfect cell, with the atoms held. Those are the states that were stable in r²SCAN or might become so, and the hybrid hasn't tested any other charge. The valence-band top is the perfect cell's highest level, moved by r²SCAN's step from its k-point to the true top, and the gap of 7.2 eV is HSE06's by our DFT code. These values leave out spin–orbit coupling, which hardly changes the ground state's gap.", "Each charge's spin was chosen at a k-point that splits degenerate levels, and in PBEsol unless another came close there, so a higher one may be the true one. Only its likeliest places were calculated, so a lower one may have been missed. Only the nearest neighbours are listed, so longer bonds may be left out.", "The remaining notes are on the crystal's structure and ground state.", "The gap of a halide in r²SCAN+rVV10 is typically 25 to 35% too narrow, by our tests."], "caution": "Some of these results are doubtful; see the notes after them.", "values": {"host_band_gap_eV": 7.24, "stable_charges": [1, 0, -1], "transition_levels": [{"charges": "+1/0", "above_valence_band_eV": 2.06, "below_conduction_band_eV": 5.18}, {"charges": "0/-1", "above_valence_band_eV": 2.67, "below_conduction_band_eV": 4.57}]}, "structure": {"cell": {"a": 4.785, "b": 4.815, "c": 8.762, "alpha": 100.92, "beta": 91.37, "gamma": 97.77}, "sites": [["Sr", "1a", 0, 0, 0], ["Sb", "2i", 0.4113, 0.3062, 0.7246], ["F", "2i", 0.1704, 0.9541, 0.717], ["F", "2i", 0.1295, 0.4531, 0.8615], ["F", "2i", 0.2404, 0.4049, 0.555], ["F", "2i", 0.3559, 0.3358, 0.2115], ["F", "2i", 0.3041, 0.8594, 0.3832], ["F", "2i", 0.4425, 0.7946, 0.0872]], "relaxed_in": "r²SCAN+rVV10", "starting_structure": "a guess, made by putting other elements into another crystal's structure, and relaxing or resizing it with learned potentials"}, "ground_state": {"method": "r²SCAN+rVV10", "program": "our DFT code", "energy_above_hull_meV_per_atom": 0, "magnetic_order": "none"}, "notes_on_the_results": {"notes": ["As the Fermi level rises through the gap, the defect's charge goes from +1 to 0, then −1. (+1/0) lies 2.06 eV above the valence-band top and 5.18 eV below the conduction-band bottom. (0/−1) lies 2.67 eV above the valence-band top and 4.57 eV below the conduction-band bottom.", "Counting from the valence-band top, the study from r²SCAN+rVV10's energies, in the same gap, has (+1/0) unsettled at 0.93 eV; (0/−1) at 4.08 eV. That study's energy at a charge of 0 isn't plain r²SCAN's, whose self-interaction tends to spread a carrier. The trapped hole's energy is taken from its orbital, as calculated in the same structure without that carrier.", "At a charge of −1, it has 1 Sb at 2.03 Å, 4 F at 2.23 to 2.47 Å and 1 Sr at 2.31 Å, and one F atom has moved 1.0 Å away from it. At a charge of 0, with one unpaired electron and 94% of the atoms' spin on two F, it has 1 Sb at 1.94 Å, 2 F at 2.27 to 2.34 Å and 1 Sr at 2.35 Å, and 2 F atoms have moved 0.8 to 1.0 Å away from it. At a charge of +1, it has 2 F at 1.65 to 1.71 Å.", "At a charge of +1, HSE06 leaves a force of 1.1 eV/Å, net of any in the perfect cell, on an atom, so that state might gain up to some tenths of an eV by relaxing. With self-interaction taken out, the study in r²SCAN traps a hole 4.08 eV from the valence-band top, at a charge of 0. Methods can differ by half an eV or more on such a carrier, even on one structure.", "In the study in r²SCAN, the last hole at a charge of +1 is bound hardly more deeply, if at all, than one that traps itself in the perfect crystal, which gains 1.61 eV with its self-interaction avoided. So it may belong or pass to the host, and that charge may not be stable. HSE06 often makes so wide a gap too narrow, by a few tenths of an eV or, in the widest, by over 2 eV, so levels may lie further from one edge or both than is given, and one just inside the true gap may be missed.", "The remaining notes are on the crystal's structure and ground state.", "The crystal's relaxation moved far from the starting structure."]}, "run_times": {"this_property": ["Our DFT code, r²SCAN single point (15 atoms, 48 k-points): 12 s on 4 vCPUs (AMD EPYC).", "Our DFT code, r²SCAN single point (15 atoms, 216 k-points): 10 s on 16 vCPUs (AMD EPYC).", "Our DFT code, r²SCAN single point with band energies (15 atoms, 48 k-points, bands at 175 k-points): 14 s on 16 vCPUs (AMD EPYC).", "Our DFT code, r²SCAN single point with band energies (15 atoms, 48 k-points, bands at 15 k-points): 13 s on 4 vCPUs (AMD EPYC).", "Our DFT code, HSE06 single point with band energies (15 atoms, 32 k-points, bands at 3 k-points): 63 s on 16 vCPUs (AMD EPYC).", "Our DFT code, r²SCAN single point with band energies (15 atoms, 96 k-points, bands at 4 k-points): 14 s on 4 vCPUs (AMD EPYC).", "Our DFT code, r²SCAN DFPT Γ-point phonons, permittivity and Born charges with their ground state (15 atoms, 48 k-points, further k-points of its own for the field's response): 33 s on 16 vCPUs (Intel Xeon).", "pydefect, finite-size charge corrections, 18 runs: 2 to 3 s each on 4 vCPUs (AMD EPYC), summing to 40 s.", "Its runs, timed or not, include those on the perfect crystal, and the semilocal search for the defect's structures."]}}